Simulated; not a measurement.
{"film": "amorphous InGaZnO₄ of low density (4.75 g/cm³)", "defect": "one added H", "series": "Added H atoms in amorphous InGaZnO₄ of low density (4.75 g/cm³), from site to site", "method": "Plane-wave PAW DFT in our DFT code, at the one k-point (¼, ¼, ¼) and at the film's own fixed lattice. r²SCAN found the structures, with the middle of a smooth cutoff at 330 eV in the searches and then at 540 eV. HSE06, DD-PBE0 and HISS are single points at those structures, at 510 eV. DD-PBE0 has 1/ε∞ = 0.337 of exact exchange, by the film's calculated ε∞, and HISS is a double range-separated hybrid. An even number of electrons was relaxed without spin, and then tested for a lower magnetic state in r²SCAN, but in the hybrids only at saddles with a narrow gap. \"HSE06, relaxed\" is no single point, but has each structure converged again in HSE06. At each charge DFT relaxed starting structures about the site, and for a full shell that stayed there a learned potential proposed more. The lowest form at the site was taken, which needn't be the lowest in the cell. Where hops were searched, it then settled, step by step, into any lower minimum that it reaches with its electrons kept, either over less than 0.2 eV or, if that minimum is no hop away, by a way no higher than its lowest hop. Values are for the settled form unless they say otherwise. H was searched throughout one sphere, of radius 3.5 Å about an O, so its forms lie at different places. At +1 it's a hydroxyl. At −1 it was searched as H⁻ on metal, and separately as a hydroxyl beside two electrons that metals trap within 4.2 Å of the H, and a level takes the lower of those in each method unless it says otherwise. That second search mostly began by drawing two metals together as the O between them made way. It had no learned potential, hops or settling, so how fast its form arises is unknown, and charge 0 wasn't started from it. A hop moves an O or H by over 1.5 Å to another site, or changes what an H is bonded to. It keeps any trapped electrons at every minimum and saddle on its way, and in r²SCAN has a barrier back of at least 0.15 eV. Its barrier is r²SCAN's highest saddle over the start, with no zero-point energy or correction for images. Where it has several, those within 0.1 eV of that one were tested too, and some lower ones, as where its prefactor is large. Its rate adds the waiting time over any of them that lengthens the wait by a quarter or more in some method. An untested one may still be the slowest. A rate is along that one way, and counts no time in any minimum but the start. A hop's end may fall further. A single hop may be undone, so these aren't the activation energies of diffusion. Climbing-image nudged elastic bands (NEBs) ran towards the likeliest neighbouring minima. A saddle was sought at each hump, and any that converged was relaxed down both sides, until saddles, or NEBs with no hump, joined the two ends, or a few rounds had run. The lowest hops found are given, with each sort of end in turn. Rates are from harmonic transition-state theory with quantum modes and no thermal expansion, times Skodje and Truhlar's tunnelling factor for a parabolic barrier. A prefactor is one saddle's rate divided by exp(−barrier/kT), so it includes the zero-point energy, which the barrier leaves out. Every method's rate has r²SCAN's prefactor, in which any other mode within 15 cm⁻¹ of zero counts as 15. The modes are the whole cell's, at the lower cutoff. Structures and charges are r²SCAN's. In, Ga and Zn count as bonded to O within 2.65, 2.35 and 2.5 Å, and to H within 2.45, 2.2 and 2.25. A bond to O is broken or made if it passes that by 0.15 Å on both sides. Coordinates are in Å from the O, the vacant site, the H or the middle of two H.", "film's_making": "The film is modelled by 8 cubic, periodic and stoichiometric cells of 168 atoms, with no surface and no hydrogen of their own. A learned potential cooled each from a melt, at 10 K/ps from 1,900 to 700 K, in a swollen box that it then released, which left it less dense, with wider voids. r²SCAN relaxed the cells to zero pressure, though a cube keeps a shear stress of about 1 GPa, and aged them: it put a vacancy (neutral, and +2) or a proton at each O, or a hydride beside each metal atom, relaxed, undid that and relaxed again, and kept any form that was over 0.04 eV lower with no O–O or metal–metal bond. A wider search can still find lower ones. A sputtered or ALD film isn't made so, and its structure may differ.", "known_errors": "At 34 sites r²SCAN's search was repeated with twice the effort and another seed. Of their 50 lowest barriers, 37 stayed within 0.05 eV. The rest moved by a median of 24%, and three several-fold, mostly as the defect began in another form. At the full cutoff and with opposite finite differences, 12 hops' r²SCAN prefactors moved by 0.08 of a decade (root mean square; 20%), but the harmonic approximation itself wasn't tested. Converged again in cells eight times as large, in r²SCAN at the lower cutoff, 61 barriers moved by 0.10 eV (root mean square; 12% of their mean), and most where the defect rearranges the film widely. Nine more had saddles whose filled level lay over r²SCAN's conduction edge or within 0.3 eV of it, and at least four of those ionised. Even with their electrons kept at the defect, the nine fell by 25% on average (17% in HSE06 at those structures), and two by over 75%. At the same structures, 31 r²SCAN barriers differed in VASP by 0.05 eV (root mean square; 6%). Against the RPA at the same structures, 36 barriers of defects with H were on average 12% lower in r²SCAN, and 7 to 8% in HSE06 and DD-PBE0, while HISS's scattered by 12%. For 24 of bare vacancies, the root mean square difference was 5% in HSE06 and DD-PBE0, 10% in r²SCAN and 14% in HISS. ", "lab_check": "We found no measurement of single hops in a film, or of H⁻'s, so only H⁺'s long-range diffusion was tested. For H⁺ in crystalline In₂O₃, HSE06's diffusivity at 450 °C was 6 times the measured one, within our bar of 30 times, but its activation energy was 44% (0.21 eV) too high, which misses our bar of 25%. In amorphous InGaZnO₄, HSE06's diffusivity (a geometric mean of eight cells) was off from four measured ones by a factor of 12 (from the logarithms' root mean square), within the bar of 30, being about 12 times too low at 100 °C and 19 times too high at 400. Its activation energy was 54% (0.44 eV) over the slope through those four, which misses the bar of 25%, and the other methods' were 46 to 68% over. The search was widened after the first comparison, in which HSE06 had a factor of 14 and 61%. The four are from one study, by way of a later paper's figure, of films rich in H whose ratio we took to be 1:1:1, and don't lie on one line: deuterium's slope up to 200 °C is 0.89 eV, and H's from 300 °C is 1.29. In crystalline ZnO, where we set no bar as measured slopes disagree, HSE06's diffusivity at 300 °C was about 85 times two measured ones, which traps may lower. Models of films' anneals and transistors' drift that were built on like calculations have missed their tests against measurements.", "cell": {"atoms": "In24 Ga24 Zn24 O96", "side_Å": 13.77, "film's_density_g/cm³": 4.75}, "site": "cell 5, site 150, an O that was chosen at random, apart from its cell's others, but its defect then led to a lower form of the cell, in which it needn't be a typical one", "charges": [{"charge": "+1", "start": {"hydrogen_is": "a hydroxyl", "hydrogen": [{"nearest_O_Å": 0.989, "next_O_Å": 1.81, "between_those_O_Å": 2.79, "nearest_O's_metals": "Ga at 1.94 Å (4 O), Zn at 2.19 Å (4 O), Zn at 2.21 Å (4 O)", "Bader_charge_e": 0.62}]}, "search": "17 relaxations at neighbouring places, 30 NEBs and 28 saddles", "hops": [{"hop": "the proton moves to another O", "saddles_on_the_way": 1, "H_moves_Å": [1.75], "film's_change": {"furthest_move": "O by 0.40 Å"}, "saddle": {"its_unstable_mode_moves_most": "H", "hydrogen": [{"nearest_O_Å": 1.226, "next_O_Å": 1.32, "between_those_O_Å": 2.54, "nearest_O's_metals": "Ga at 1.91 Å (4 O), Zn at 2.01 Å (4 O), Zn at 2.08 Å (4 O)", "Bader_charge_e": 0.61}], "atoms_within_3.5_Å_of_the_moving_H_xyz": "H 0.00 0.00 0.00; O 0.49 0.15 -1.11; O -0.67 -0.06 1.14; Ga -0.05 -1.54 -1.81; O 0.45 -2.49 -0.35; Zn -2.04 1.43 0.72; Zn -0.30 1.75 -2.03; O -0.52 2.67 -0.24; Zn 0.65 0.61 2.61; Zn 2.51 0.62 -1.36; O 2.40 1.63 0.39; Ga -1.36 -1.32 2.51; O -1.80 -1.44 -2.18; Ga 1.06 2.92 0.75; O 3.35 -0.87 -0.30; Ga 3.26 0.09 1.22", "imaginary_wavenumber_cm⁻¹": 1215}, "end": {"hydrogen_is": "a hydroxyl", "hydrogen": [{"nearest_O_Å": 0.983, "next_O_Å": 2.17, "between_those_O_Å": 3.09, "nearest_O's_metals": "Ga at 1.97 Å (4 O), Zn at 2.05 Å (4 O), Zn at 2.06 Å (4 O)", "Bader_charge_e": 0.61}]}, "end_over_the_start_eV": {"r²SCAN": 0.78, "HSE06": 0.83, "DD-PBE0": 0.88, "HISS": 0.93}, "barrier_eV": {"r²SCAN": 1.1, "HSE06": 1.2, "DD-PBE0": 1.3, "HISS": 1.38}, "barrier's_range_across_methods": {"eV": 0.28, "percent_of_their_mean": 23}, "zero-point_change_eV": -0.17, "rates": {"100 °C": {"prefactor_THz": 2200.0, "log10_of_the_rate_per_second": {"r²SCAN": 0.5, "HSE06": -0.8, "DD-PBE0": -2.2, "HISS": -3.3}, "range_in_decades": 3.8, "H's_rate_over_D's": 5.8}, "250 °C": {"prefactor_THz": 410.0, "log10_of_the_rate_per_second": {"r²SCAN": 4.0, "HSE06": 3.1, "DD-PBE0": 2.1, "HISS": 1.3}, "range_in_decades": 2.7, "H's_rate_over_D's": 3.3}, "400 °C": {"prefactor_THz": 190.0, "log10_of_the_rate_per_second": {"r²SCAN": 6.0, "HSE06": 5.3, "DD-PBE0": 4.6, "HISS": 3.9}, "range_in_decades": 2.1, "H's_rate_over_D's": 2.5}}, "notes": ["At the saddle, relaxing in HSE06 led to another structure, with a move of 0.8 Å, so that has no value.", "At the end, relaxing in HSE06 led to another structure, with a move of 0.8 Å, so that has no value."]}, {"hop": "the proton moves to another O", "saddles_on_the_way": 3, "at_the_highest": "a rearrangement on the way", "H_moves_Å": [3.64], "film's_change": {"furthest_move": "O by 0.28 Å"}, "saddle": {"its_unstable_mode_moves_most": "Zn", "hydrogen": [{"nearest_O_Å": 0.971, "next_O_Å": 2.53, "between_those_O_Å": 2.84, "nearest_O's_metals": "Ga at 1.91 Å (4 O), Zn at 2.06 Å (4 O), Zn at 2.25 Å (4 O)", "Bader_charge_e": 0.6}], "moving_O's_metals": "Ga at 1.80 Å (4 O), Zn at 1.87 Å (4 O)", "atoms_within_3.5_Å_of_the_moving_O_xyz": "O 0.00 0.00 0.00; Ga -0.10 -0.95 1.52; Zn -0.36 1.83 -0.11; H -2.33 0.56 -0.80; O -2.11 1.28 -1.41; O 2.07 -1.85 -1.12; O 1.02 -0.06 2.82; O -1.03 2.33 1.62; O 0.58 -2.65 1.39; Ga 1.53 -0.97 -2.61; Zn 2.25 1.12 1.99; O -1.73 -1.27 2.43; O -0.22 -0.97 -3.11; Ga -1.37 0.47 -2.98; O 0.94 3.05 -1.19", "imaginary_wavenumber_cm⁻¹": 52}, "end": {"hydrogen_is": "a hydroxyl", "hydrogen": [{"nearest_O_Å": 0.969, "next_O_Å": 3.14, "between_those_O_Å": 3.21, "nearest_O's_metals": "Ga at 1.93 Å (4 O), Zn at 2.15 Å (4 O), Zn at 2.17 Å (4 O)", "Bader_charge_e": 0.6}]}, "end_over_the_start_eV": {"r²SCAN": 0.91, "HSE06": 0.88, "DD-PBE0": 0.89, "HISS": 0.92}, "barrier_eV": {"r²SCAN": 1.25, "HSE06": 1.22, "DD-PBE0": 1.25, "HISS": 1.28, "HSE06, relaxed": 1.22}, "barrier's_range_across_methods": {"eV": 0.05, "percent_of_their_mean": 4}, "zero-point_change_eV": 0.0, "other_saddles_that_slow_it": [{"over_r²SCAN's_highest_eV": {"r²SCAN": -0.01, "HSE06": -0.01, "DD-PBE0": 0.0, "HISS": 0.03}, "imaginary_wavenumber_cm⁻¹": 420, "zero-point_change_eV": -0.1, "prefactor_THz": {"100 °C": 100.0, "250 °C": 50.0, "400 °C": 34.0}}], "rates": {"100 °C": {"prefactor_THz": 9.6, "log10_of_the_rate_per_second": {"r²SCAN": -4.0, "HSE06": -3.6, "DD-PBE0": -4.0, "HISS": -4.3, "HSE06, relaxed": -3.6}, "range_in_decades": 0.8, "H's_rate_over_D's": 1.1}, "250 °C": {"prefactor_THz": 11.0, "log10_of_the_rate_per_second": {"r²SCAN": 0.9, "HSE06": 1.2, "DD-PBE0": 0.9, "HISS": 0.6, "HSE06, relaxed": 1.2}, "range_in_decades": 0.6, "H's_rate_over_D's": 1.1}, "400 °C": {"prefactor_THz": 12.0, "log10_of_the_rate_per_second": {"r²SCAN": 3.6, "HSE06": 3.8, "DD-PBE0": 3.6, "HISS": 3.3, "HSE06, relaxed": 3.8}, "range_in_decades": 0.5, "H's_rate_over_D's": 1.1}}, "notes": ["At the end, relaxing in HSE06 led to another structure, with a move of 0.8 Å, so that has no value.", "Its rates, and H's over D's (in r²SCAN), count the other saddle given too, while the barrier and the prefactor beside them are those of r²SCAN's highest alone. A height over it is from single points at both saddles, as the search left them, with spin tested only at a narrow gap. Relaxed HSE06 takes HSE06's."]}, {"hop": "the proton moves to another O", "saddles_on_the_way": 2, "H_moves_Å": [2.35], "film's_change": {"furthest_move": "O by 1.01 Å", "move_over_0.5_Å": "3 O", "bonds_broken": "1 In–O and 3 Zn–O", "bonds_made": "1 In–O, 1 Ga–O and 1 Zn–O"}, "saddle": {"its_unstable_mode_moves_most": "H", "hydrogen": [{"nearest_O_Å": 0.998, "next_O_Å": 1.9, "between_those_O_Å": 2.8, "nearest_O's_metals": "Ga at 2.02 Å (5 O), Ga at 2.03 Å (4 O), Zn at 2.20 Å (4 O)", "Bader_charge_e": 0.64}], "atoms_within_3.5_Å_of_the_moving_H_xyz": "H 0.00 0.00 0.00; O 0.77 0.59 0.23; O -1.73 -0.64 0.41; Zn 0.27 0.34 2.36; O 0.18 -0.16 -2.48; Ga 0.07 2.48 0.21; Ga 2.52 -0.36 0.66; O -1.39 2.12 -0.92; O -0.21 -2.73 -0.93; Zn 2.03 0.01 -2.17; Zn -2.87 0.84 0.07; Ga -0.70 -1.78 -2.40; O -0.19 2.30 2.05; O 2.64 -1.35 -0.88; O 1.96 -0.72 2.34; Zn -0.95 1.37 -2.74; Ga -2.12 -1.69 1.83; O -1.05 -0.80 3.17", "imaginary_wavenumber_cm⁻¹": 53}, "end": {"hydrogen_is": "a hydroxyl", "hydrogen": [{"nearest_O_Å": 1.002, "next_O_Å": 1.63, "between_those_O_Å": 2.59, "nearest_O's_metals": "Ga at 1.97 Å (4 O), Ga at 2.01 Å (5 O), Zn at 2.17 Å (5 O)", "Bader_charge_e": 0.63}]}, "end_over_the_start_eV": {"r²SCAN": 1.11, "HSE06": 1.13, "DD-PBE0": 1.17, "HISS": 1.21, "HSE06, relaxed": 1.16}, "barrier_eV": {"r²SCAN": 1.47, "HSE06": 1.57, "DD-PBE0": 1.66, "HISS": 1.73, "HSE06, relaxed": 1.59}, "barrier's_range_across_methods": {"eV": 0.26, "percent_of_their_mean": 16}, "zero-point_change_eV": -0.04, "rates": {"100 °C": {"prefactor_THz": 32.0, "log10_of_the_rate_per_second": {"r²SCAN": -6.4, "HSE06": -7.7, "DD-PBE0": -8.9, "HISS": -9.8, "HSE06, relaxed": -7.9}, "range_in_decades": 3.4, "H's_rate_over_D's": 1.1}, "250 °C": {"prefactor_THz": 26.0, "log10_of_the_rate_per_second": {"r²SCAN": -0.8, "HSE06": -1.7, "DD-PBE0": -2.6, "HISS": -3.2, "HSE06, relaxed": -1.9}, "range_in_decades": 2.5, "H's_rate_over_D's": 1.1}, "400 °C": {"prefactor_THz": 24.0, "log10_of_the_rate_per_second": {"r²SCAN": 2.4, "HSE06": 1.7, "DD-PBE0": 1.0, "HISS": 0.4, "HSE06, relaxed": 1.5}, "range_in_decades": 1.9, "H's_rate_over_D's": 1.1}}}]}, {"charge": "−1", "start": {"hydrogen_is": "H on metal", "hydrogen": [{"nearest_O_Å": 2.488, "its_metals": "In at 1.88 Å (5 O), In at 2.05 Å (5 O)", "Bader_charge_e": -0.48}]}, "search": "22 relaxations at neighbouring places, 15 NEBs and 21 saddles", "ionising": "It can give electrons to the conduction band, as it becomes a hydroxyl. In r²SCAN the lowest such way found has its top 1.25 eV over the start. That is only an upper bound, and has no rate, since the band lies well over its true edge at this k-point.", "hops": [{"hop": "H moves among the metals", "saddles_on_the_way": 1, "H_moves_Å": [2.8], "film's_change": {"furthest_move": "O by 0.44 Å"}, "saddle": {"its_unstable_mode_moves_most": "H", "hydrogen": [{"nearest_O_Å": 2.464, "its_metals": "In at 1.81 Å (5 O)", "Bader_charge_e": -0.42}], "atoms_within_3.5_Å_of_the_moving_H_xyz": "H 0.00 0.00 0.00; In 0.28 -1.77 0.27; O 1.00 -1.22 -1.89; O -0.47 -1.37 2.17; O 1.89 1.94 -0.44; Ga 0.54 2.79 0.61; In 2.63 0.12 -1.33; In -1.09 -1.26 -2.47; O 1.02 1.88 2.12; O -1.23 2.83 0.23; O -1.07 -2.79 -1.07; O -2.23 0.46 -2.23; In 0.54 0.15 3.14; Zn -2.27 2.10 -1.28; O 2.13 -2.44 1.08", "imaginary_wavenumber_cm⁻¹": 128}, "end": {"hydrogen_is": "H on metal", "hydrogen": [{"nearest_O_Å": 2.526, "its_metals": "In at 1.88 Å (5 O), In at 2.07 Å (5 O)", "Bader_charge_e": -0.44}]}, "end_over_the_start_eV": {"r²SCAN": 0.0, "HSE06": 0.01, "DD-PBE0": 0.03, "HISS": 0.05}, "barrier_eV": {"r²SCAN": 0.25, "HSE06": 0.27, "DD-PBE0": 0.27, "HISS": 0.26}, "barrier's_range_across_methods": {"eV": 0.02, "percent_of_their_mean": 9}, "zero-point_change_eV": -0.03, "rates": {"100 °C": {"prefactor_THz": 19.0, "log10_of_the_rate_per_second": {"r²SCAN": 9.9, "HSE06": 9.6, "DD-PBE0": 9.6, "HISS": 9.7}, "range_in_decades": 0.3, "H's_rate_over_D's": 1.3}, "250 °C": {"prefactor_THz": 17.0, "log10_of_the_rate_per_second": {"r²SCAN": 10.9, "HSE06": 10.6, "DD-PBE0": 10.6, "HISS": 10.7}, "range_in_decades": 0.2, "H's_rate_over_D's": 1.2}, "400 °C": {"prefactor_THz": 16.0, "log10_of_the_rate_per_second": {"r²SCAN": 11.4, "HSE06": 11.2, "DD-PBE0": 11.2, "HISS": 11.2}, "range_in_decades": 0.2, "H's_rate_over_D's": 1.2}}, "notes": ["At the end, relaxing in HSE06 led to another structure, with a move of 0.8 Å, so that has no value."]}, {"hop": "H moves among the metals", "saddles_on_the_way": 1, "H_moves_Å": [3.11], "film's_change": {"furthest_move": "In by 0.79 Å", "move_over_0.5_Å": "1 In, 1 O and 1 Zn", "bonds_broken": "1 In–O, 1 Ga–O and 1 Zn–O", "bonds_made": "1 In–O and 1 Zn–O"}, "saddle": {"its_unstable_mode_moves_most": "H", "hydrogen": [{"nearest_O_Å": 2.317, "its_metals": "In at 1.77 Å (5 O), In at 2.01 Å (5 O)", "Bader_charge_e": -0.41}], "atoms_within_3.5_Å_of_the_moving_H_xyz": "H 0.00 0.00 0.00; In -1.66 -0.51 0.35; In 0.54 1.54 -1.18; O -0.31 -0.79 2.16; O -1.28 0.44 -1.94; O 1.76 1.47 0.65; Zn 1.36 0.14 2.01; O 1.42 -0.13 -2.11; Ga -0.19 -0.81 -2.81; O -1.62 -2.71 0.73; O -2.75 0.63 1.69; Ga -0.47 -2.55 2.16; O -0.25 3.34 -0.40", "imaginary_wavenumber_cm⁻¹": 129}, "end": {"hydrogen_is": "H on metal", "hydrogen": [{"nearest_O_Å": 2.465, "its_metals": "Ga at 1.74 Å (4 O), In at 2.05 Å (5 O)", "Bader_charge_e": -0.49}]}, "end_over_the_start_eV": {"r²SCAN": 0.48, "HSE06": 0.46, "DD-PBE0": 0.41, "HISS": 0.36}, "barrier_eV": {"r²SCAN": 0.66, "HSE06": 0.71, "DD-PBE0": 0.73, "HISS": 0.76}, "barrier's_range_across_methods": {"eV": 0.1, "percent_of_their_mean": 14}, "zero-point_change_eV": -0.02, "rates": {"100 °C": {"prefactor_THz": 12.0, "log10_of_the_rate_per_second": {"r²SCAN": 4.1, "HSE06": 3.5, "DD-PBE0": 3.2, "HISS": 2.8}, "range_in_decades": 1.4, "H's_rate_over_D's": 1.1}, "250 °C": {"prefactor_THz": 13.0, "log10_of_the_rate_per_second": {"r²SCAN": 6.7, "HSE06": 6.2, "DD-PBE0": 6.0, "HISS": 5.7}, "range_in_decades": 1.0, "H's_rate_over_D's": 1.1}, "400 °C": {"prefactor_THz": 13.0, "log10_of_the_rate_per_second": {"r²SCAN": 8.2, "HSE06": 7.8, "DD-PBE0": 7.6, "HISS": 7.4}, "range_in_decades": 0.8, "H's_rate_over_D's": 1.1}}}], "notes": ["At the start, relaxing in HSE06 led to another structure, with a move of 0.7 Å, so that has no value."]}], "note_on_the_runs": "A run of rough relaxations has up to four, with the time of all and the steps of the longest.", "run_times": ["rough r²SCAN relaxations of a search, in our DFT code, 11 runs (169 atoms): 98 to 583 s each on 8 vCPUs (AMD EPYC).", "rough r²SCAN bands, with their saddles and descents, in our DFT code, 45 runs (169 atoms): 258 to 2,305 s each on 8 vCPUs (AMD EPYC, Intel Xeon).", "r²SCAN saddle search and single point, in our DFT code, 6 runs (169 atoms): 346 to 498 s each on 8 vCPUs (AMD EPYC).", "single points in HSE06, DD-PBE0, HISS, with the search for lower states, in our DFT code, 10 runs (169 atoms): 41 to 60 s each on one H200.", "HSE06 saddle search and single point, in our DFT code, 5 runs (169 atoms): 36 to 99 s each on one H200.", "r²SCAN relaxation and single point, in our DFT code, 5 runs (169 atoms): 248 to 304 s each on 8 vCPUs (AMD EPYC).", "HSE06 relaxation and single point, in our DFT code, 5 runs (169 atoms): 22 to 32 s each on one H200.", "the whole cell's rough r²SCAN force constants, by finite differences, in our DFT code, 7 runs (169 atoms): 186 to 222 s each on one H200.", "the whole cell's rough r²SCAN force constants, by finite differences, in our DFT code (169 atoms): 229 s on one H100.", "single points in r²SCAN, HSE06, DD-PBE0, HISS, with the search for lower states, in our DFT code, 2 runs (169 atoms): 50 to 51 s each on one H100."]}